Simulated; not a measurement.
{"formula": "Zr5Ti5Ge6", "space_group": "Amm2", "property": "orbital make-up of the electronic states", "method": {"name": "r²SCAN, with Löwdin's projections of the states", "program": "our DFT code", "known_error": "In our tests on 61 crystals, our DFT code and VASP agreed within 0.05 eV on a centre and 1 point on a share nine times in ten, but another choice of orbitals often changes a share by 10 to 60% of itself, and typically moves a centre by 0.1 eV, or by 0.3 for an early metal's d and 0.7 for a metal's p."}, "notes": ["Our DFT code projects the states on free atoms' orbitals, made orthogonal by Löwdin's method, and our own script averages over energy, so counts and shares are approximate.", "A shell's centre is the mean energy of the middle 80% of its filled states, over all its element's atoms, and its marks are the means around their 10% and 90% points. Its count includes its share of the bonds, so a formally empty shell has one too.", "Energies are from the Fermi level, and states are counted down to −17 eV. A shell may have gaps between its marks, so its centre is a mean and needn't be a level. Weight in a distant band can pull a mark far out, and the centre too.", "Densities of states are of both spins, and are converged to about 5%, except beside narrow peaks and in dips. Those at the Fermi level are averaged over about 0.1 eV, so beside a steep edge they take in its tail.", "The rest of the states lies in shells that aren't named, such as most elements' outer s, or in no orbital, as between the atoms. Most metals' empty p shells aren't projected on, so their neighbours' counts and shares take in part of that weight."], "structure": {"cell": {"a": 5.36, "b": 13.459, "c": 7.891}, "sites": [["Zr", "2a", 0, 0, 0], ["Zr", "4d", 0, 0.1232, 0.3801], ["Zr", "4e", 0.5, 0.1247, 0.131], ["Ti", "2b", 0.5, 0, 0.5186], ["Ti", "8f", 0.2504, 0.1673, 0.7563], ["Ge", "2a", 0, 0, 0.6513], ["Ge", "2b", 0.5, 0, 0.8555], ["Ge", "4d", 0, 0.1988, 0.0576], ["Ge", "4e", 0.5, 0.1936, 0.456]], "relaxed_in": "r²SCAN", "starting_structure": "a calculated one from the Alexandria database"}, "values": {"filled_shells": {"Zr 4d": {"electrons_per_atom": 3.1, "centre_eV": -2.0, "lower_mark_eV": -5.7, "upper_mark_eV": -0.6}, "Ti 3d": {"electrons_per_atom": 2.9, "centre_eV": -1.5, "lower_mark_eV": -4.5, "upper_mark_eV": -0.3}, "Ge 4s": {"electrons_per_atom": 1.3, "centre_eV": -9.09, "lower_mark_eV": -10.2, "upper_mark_eV": -6.4}, "Ge 4p": {"electrons_per_atom": 3.1, "centre_eV": -3.0, "lower_mark_eV": -5.0, "upper_mark_eV": -1.5}}, "states_at_the_fermi_level_per_eV_per_atom": 0.49, "mean_states_per_eV_per_atom_in_ranges_from_the_fermi_level": {"−1.5 to 0 eV": 0.73, "−0.3 to 0 eV": 0.49, "0 to 0.3 eV": 0.57, "0 to 1.5 eV": 0.71}, "shares_at_the_fermi_level_percent": {"Ti 3d": 59, "Zr 4d": 32, "Ge 4p": 5, "the rest": 5}, "states_at_the_fermi_level_per_eV_per_atom_of_its_element": {"Zr 4d": 0.5, "Ti 3d": 0.93, "Ge 4s": 0.004, "Ge 4p": 0.06}}, "ground_state": {"method": "r²SCAN", "program": "our DFT code", "energy_above_hull_meV_per_atom": 12, "magnetic_order": "none"}, "notes_on_the_results": {"notes": ["Within 1.5 eV of the Fermi level the density of states, per eV and atom and averaged over about 0.1 eV, is highest (1.11) at −1.10 eV. It stays above half of that from −2.98 to −0.28 eV, which reaches beyond those 1.5 eV. Within 1.5 eV of the Fermi level it is lowest (0.49) at −0.05 eV."]}, "run_times": {"this_property": ["Our DFT code, r²SCAN single point with density of states (16 atoms, 175 k-points, 1,200-point k-mesh for the density of states): 1.9 min on 16 vCPUs (AMD EPYC)."]}}